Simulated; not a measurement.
{"formula": "Al8SbAs7", "space_group": "F-43m", "property": "a dopant's or impurity's charge states, levels and formation energy", "of": {"defect": "Te on As's site", "site": ["As", "24g", 0.5005, 0.25, 0.25]}, "series": ["Guests on As's site in Al8SbAs7 (F-43m)", "Te on As's site in different crystals"], "results": {"r²SCAN": {"method": {"name": "r²SCAN supercell at one k-point, searched from several starting structures in PBEsol, corrected for its size, and set against HSE06's band edges, with the energies of the states that are stable or nearly so from a larger supercell of 128 atoms at four k-points", "program": "VASP 6.6.1 for the supercells and the alignment of the band edges, and our DFT code for the host's permittivities, gap in HSE06 and competing phases, with our own scripts for the search, the relaxations and the size correction", "known_error": "As it's run here, 16 levels of single donors were 0.12 eV from measured ones on average, or 39% of their mean depth. It gave no value for 4 more, which may be the harder ones. The tests of the method as it's run here weren't blind: the calculation, and our rules for which values count, were refined after results on those cases had been seen, though nothing was fitted to them. With earlier builds and no larger supercell, a blind test missed our pass mark on 20 donors, whose depths were 0.15 eV from measured ones on average (75% of the mean depth). Formation energies were checked only for 8 interstitial 3d metals in Si, and were 0.43 eV (16%) from measured ones on average, and mostly too low.", "formation_energies": "They are VASP's, all lowered by 0.02 eV, which is our DFT code's difference from it on single points at a charge of +1, each with its own elements. That is because VASP's PAW files here are lighter."}, "values": {"host_band_gap_in_HSE06_eV": 1.65, "stable_charges": [1, 0], "further_charges_may_be_stable": true, "transition_levels": [{"charges": "+1/0", "rests_on": "a hydrogen-like model with r²SCAN's band mass", "above_valence_band_eV": 1.62, "below_conduction_band_eV": 0.03, "kind": "shallow donor"}], "formation_energy_with_fermi_level_at_valence_band_top_eV": {"+1": -0.77, "0": 0.84}, "formation_energy_with_fermi_level_in_mid_gap_eV": 0.05, "growth_for_these_energies": {"favours_the_defect": "most", "chemical_potentials_from_elements_at_0_K_eV": {"Te": -0.92, "As": -1.22}, "in_equilibrium_with": ["the phases into which the crystal would decompose, in its place", "solid AlTe (structure by analogy)", "solid AlAs from the Materials Project"]}}, "bader_charges": {"method": "Bader's partition of r²SCAN's density in our DFT code, on VASP's structures and spins, in units of e. They are usually much smaller than formal charges.", "by_the_cell's_charge": {"+1": {"guest": -1.48, "atom_that_it_replaces": -2.09, "nearest_neighbours": [{"element": "Al", "count": 4, "mean_charge": 2.06, "in_the_perfect_crystal": 2.08}]}}}, "second_code": {"method": "Our DFT code repeated the stable states in r²SCAN as single points on VASP's structures and spins, with its own PAW files and its own energies of the elements. It then searched each for a lower electronic state, with the spin free and the atoms held. The structures, the band edges, any change in a larger supercell and any hydrogen-like estimate are taken from the first calculation, so those aren't checked.", "formation_energy_from_the_elements_in_mid_gap": {"VASP_eV": 0.37, "dft_eV": 0.35, "difference_as_percent": -4.3}, "search_by_charge": {"+1": "It found no state more than 0.05 eV lower."}}}, "HSE06": {"method": {"name": "HSE06 supercell at one k-point, with the atoms relaxed from where r²SCAN left them after a search in PBEsol, and corrected for its size, with r²SCAN's changes of energy in a larger supercell of 128 atoms at four k-points", "program": "Our DFT code, after the semilocal runs in VASP 6.6.1, with our own scripts for the search, the relaxations and the size correction", "known_error": "As it's run here, 19 levels of single donors were 0.10 eV from measured ones on average, or 32% of their mean depth. It gave no value for 1 more, which may be the harder ones. The tests of the method as it's run here weren't blind: the calculation, and our rules for which values count, were refined after results on those cases had been seen, though nothing was fitted to them. With an earlier build of VASP, no larger supercell and the atoms held, a blind test missed our pass mark on 20 donors, whose depths were 0.13 eV from measured ones on average (59% of the mean depth)."}, "values": {"host_band_gap_eV": 1.66, "stable_charges": [1, 0], "further_charges_may_be_stable": true, "transition_levels": [{"charges": "+1/0", "rests_on": "a hydrogen-like model with r²SCAN's band mass", "above_valence_band_eV": 1.63, "below_conduction_band_eV": 0.03, "kind": "shallow donor"}]}}, "DD-RSH-CAM": {"method": {"name": "DD-RSH-CAM supercell at one k-point, with the atoms relaxed from where r²SCAN left them after a search in PBEsol, and corrected for its size, with r²SCAN's changes of energy in a larger supercell of 128 atoms at four k-points", "program": "Our DFT code, after the semilocal runs in VASP 6.6.1, with our own scripts for the search, the relaxations and the size correction", "known_error": "As it's run here, 20 levels of single donors were 0.15 eV from measured ones on average, or 50% of their mean depth, and mostly too deep. The tests of the method as it's run here weren't blind: the calculation, and our rules for which values count, were refined after results on those cases had been seen, though nothing was fitted to them. With an earlier build of VASP, no larger supercell and the atoms held, a blind test missed our pass mark on 17 donors, whose depths were 0.19 eV from measured ones on average (79% of the mean depth)."}, "values": {"host_band_gap_eV": 1.78, "stable_charges": [1, 0], "further_charges_may_be_stable": true, "transition_levels": [{"charges": "+1/0", "rests_on": "a hydrogen-like model with r²SCAN's band mass", "above_valence_band_eV": 1.75, "below_conduction_band_eV": 0.03, "kind": "shallow donor"}]}}}, "agreement": "The functionals r²SCAN, HSE06 and DD-RSH-CAM agree that this defect can turn positive (a donor level), and that it is stable at a charge of +1 and 0. A level counts here however deep it is, and needn't dope the crystal. Further charges may be stable in each. The one level that can be compared is (+1/0): r²SCAN, HSE06 and DD-RSH-CAM make it shallow by the same hydrogen-like model, and differ by under 1% of the gap. These results aren't independent: the hybrids start from r²SCAN's structures and spins, or from each other's, and try no other charge, and r²SCAN takes HSE06's band edges.", "formation_energy_from_the_elements_in_mid_gap": {"about": "The guest comes from its element at 0 K, and any atom that it replaces returns to its own, so no compound limits their chemical potentials. The Fermi level is in the middle of HSE06's gap, and each method has its own lowest charge there. The elements have r²SCAN's structures and magnetic orders in each method, but for weak moments and moves worth under 0.05 eV, and any change that r²SCAN found in a larger supercell is added in each. Unless it's noted otherwise, the r²SCAN and rev-vdW-DF2 values are VASP's, shifted by our DFT code's difference from it on single points in r²SCAN. The HSE06 value comes from the same code and supercells as its levels, with no dispersion forces. The rev-vdW-DF2 value comes from single points in VASP on r²SCAN's structures and spins, at each charge within 0.5 eV of the lowest in r²SCAN. HSE06's and rev-vdW-DF2's formation energies haven't been checked against measurements.", "r²SCAN": {"program": "VASP, shifted towards our DFT code", "charge": 1, "energy_eV": 0.35}, "HSE06": {"program": "our DFT code", "charge": 1, "energy_eV": 0.31, "by_charge_with_fermi_level_at_valence_band_top_eV": {"+1": -0.53}}, "rev-vdW-DF2": {"program": "VASP, shifted towards our DFT code", "charge": 1, "energy_eV": 0.44}, "agreement": {"on_the_sign": "they agree", "spread_eV": 0.13, "spread_as_percent_of_the_mean_size": 35}}, "explaining_quantities": {"about": "These are for the first supercell, and the charges that came out stable, except those whose energy is only an estimate. Each functional relaxes from the last one's structure, and stops once it's predicted to gain under 8 meV more (16 in r²SCAN, after its first step), so distances may be a few hundredths of an Å off its own minimum, or still the last one's. One k-point can split bonds that should be equal, by as much as 6% for a soft centre in a narrow gap, and so a splitting of that size doesn't show a real distortion. A guest's move off its site may be false too. Orbitals are Kohn–Sham ones at the supercell's one k-point, which misses the band edges, and count from that functional's own valence-band top with no correction for the cell's charge, so they aren't transition levels. The nearest atoms needn't all be bonded.", "host_band_edges_on_r²SCAN's_structure_with_the_mean_potentials_aligned": {"r²SCAN": {"valence_band_top_eV": 0.0, "conduction_band_bottom_eV": 1.37}, "HSE06": {"valence_band_top_eV": -0.25, "conduction_band_bottom_eV": 1.4}}, "host_static_permittivity_in_r²SCAN_principal_values": [10.5, 10.5, 10.5], "r²SCAN": {"moments_and_shares": "within VASP's atomic spheres", "nearest_atoms_of_the_replaced_atom_Å": {"Al": [2.46, 2.46, 2.48, 2.48]}, "by_charge": {"+1": {"no_atom_moved_in_this_functional": true, "nearest_atoms_Å": {"Al": [2.68, 2.68, 2.71, 2.71]}, "guest_off_its_site_Å": 0.01, "largest_move_of_a_host_atom_Å": 0.23, "the_cell's_moment_μB": 0, "highest_filled_orbital": {"eV": -0.22, "percent_on_the_guest": 1}, "lowest_empty_orbital": {"eV": 1.77, "percent_on_the_guest": 3}}}}, "HSE06": {"moments_and_shares": "Hirshfeld's and Voronoi's, in our DFT code", "nearest_atoms_of_the_replaced_atom_Å": {"Al": [2.46, 2.46, 2.49, 2.49]}, "by_charge": {"+1": {"nearest_atoms_Å": {"Al": [2.68, 2.68, 2.71, 2.71]}, "guest_off_its_site_Å": 0.01, "largest_move_of_a_host_atom_Å": 0.22, "the_cell's_moment_μB": 0, "highest_filled_orbital": {"eV": -0.23, "percent_on_the_guest": 1}, "lowest_empty_orbital": {"eV": 2.08, "percent_on_the_guest": 2}}}}, "DD-RSH-CAM": {"moments_and_shares": "Hirshfeld's and Voronoi's, in our DFT code", "nearest_atoms_of_the_replaced_atom_Å": {"Al": [2.46, 2.46, 2.49, 2.49]}, "by_charge": {"+1": {"nearest_atoms_Å": {"Al": [2.67, 2.67, 2.7, 2.7]}, "guest_off_its_site_Å": 0.01, "largest_move_of_a_host_atom_Å": 0.22, "the_cell's_moment_μB": 0, "highest_filled_orbital": {"eV": -0.24, "percent_on_the_guest": 1}, "lowest_empty_orbital": {"eV": 2.19, "percent_on_the_guest": 2}}}}}, "structure": {"host": {"relaxed_in": "r²SCAN", "relaxed_by": "our DFT code", "cell": {"a": 11.485}, "sites": [["Al", "16e", 0.13, 0.13, 0.13], ["Al", "16e", 0.6246, 0.6246, 0.6246], ["Sb", "4a", 0, 0, 0], ["As", "4b", 0.5, 0.5, 0.5], ["As", "24g", 0.5005, 0.25, 0.25]], "starting_structure": "an ordered model of a disordered alloy, made by putting other elements into a structure from the Materials Project or the Crystallography Open Database and relaxing it with the learned potential PET-OMat"}, "defect_in_r²SCAN": {"supercell_vectors_Å": [[0.0, 11.485, 0.0], [-11.485, 0.0, 0.0], [0.0, 0.0, 11.485]], "the_16_nearest_atoms_from_the_guest_by_charge_Å": {"+1": [["Al", -1.64, -1.5, 1.5], ["Al", -1.63, 1.51, -1.51], ["Al", 1.57, -1.56, -1.57], ["Al", 1.57, 1.58, 1.56], ["Sb", 0.02, -2.89, 2.89], ["As", 2.9, -2.88, 0.01], ["As", 2.9, -0.01, 2.88], ["As", -0.01, -2.89, -2.9], ["As", -0.01, 2.9, 2.89], ["Sb", 0.03, 2.9, -2.9], ["As", 2.9, 2.9, -0.03], ["As", 2.9, 0.03, -2.9], ["As", -2.9, -2.9, -0.02], ["As", -2.9, 0.02, 2.9], ["As", -2.9, -0.01, -2.91], ["As", -2.9, 2.91, 0.02]]}}}, "notes": {"on all the methods": ["Charges from +1 to −1 were calculated, in a supercell of 64 atoms whose images lie 11.5 Å apart. There, at one mean-value k-point, away from Γ, VASP relaxed 24 defect structures with PBEsol, and then, with r²SCAN, the best at each charge that the defect held. A relaxation stops, often at its first step in the second functional, once it is predicted to gain under 4 meV more in the first or 8 meV in the second (16 after its first step), and that gain is counted. One that runs out of steps may have up to 50 meV left. The size correction (after Kumagai and Oba) uses a static permittivity of 10.5. Of the structures in PBEsol, 4 began from random distortions on the reported site, at a charge of +1. Where PBEsol left other forms near the best there, the lowest few were relaxed in r²SCAN too. That stage found no clearly lower state that is counted. Each of two sites of As had its own search through the charges. The numbers here are for the site As2, on which the defect costs least in r²SCAN, to within 0.05 eV, at a charge of +1.", "At a charge of −1 the extra electrons spread widely from each of the search's usual starting structures that settled in PBEsol, whose conduction band lies too low. So four distorted starting structures were relaxed again at a k-point where that band lies 0.57 eV higher. The lowest structure that kept those electrons localised gave no such state back at the usual k-point, with its atoms held. A DX centre isn't ruled out.", "The levels on the other site are only for information, and are from r²SCAN's energies in the first supercell, counted from HSE06's valence-band top. On As1 it costs 0.04 eV more in mid-gap, and has (+1/0) shallow, about 0.034 eV from the conduction-band bottom by a hydrogen-like model.", "Only the nearest neighbours are listed, so longer bonds may be left out.", "An element's sites are numbered in the order in which the structure lists them.", "Every value leaves out spin–orbit coupling, which in r²SCAN narrows the host's gap by 0.13 eV (9%).", "The host was relaxed with its symmetry kept. On a coarser k-mesh that both codes took, VASP's gap with the supercell's PAW files differs from our DFT code's in HSE06 by +0.020 eV (+1.2%), and in DD-RSH-CAM by +0.085 eV (+4.8%). The conduction-band bottom is set by our DFT code's gap, so depths below it from VASP's cells would change by as much against VASP's own.", "DD-RSH-CAM's share of exact exchange comes from the electronic permittivity in r²SCAN, and wasn't made self-consistent. Fitted to the screening in the random-phase approximation on r²SCAN's bands, its inverse range is 1.18 Å⁻¹.", "The search can still miss a lower structure. In 91 settled defects of a random sample, twelve further random starting structures at each charge that they held lowered the least energy at some Fermi level by over 0.1 eV in 11, in r²SCAN's first supercell. The median of those falls was 0.4 eV (17% of the gap), and the largest 1.9 eV. Counting unstable charges too, 27 of 424 states fell by over 0.1 eV. This record's values include no such further random structures.", "To scale any error here, 0.1 eV is 6% of this crystal's gap in HSE06. The tests and other runs of ours that the methods' notes cite mostly used earlier builds of the programs."], "on r²SCAN": ["Aligned by the mean electrostatic potential, HSE06's valence-band top lies 0.25 eV below r²SCAN's, and its conduction-band bottom 0.03 eV above r²SCAN's, whose gap is 1.37 eV with the supercell's settings. Unless it is said below, a deep level stays put while those edges move, so its depth changes by that edge's shift.", "With r²SCAN, VASP also relaxed the states that are stable or nearly so in a larger supercell, of 128 atoms whose images lie 16.2 Å apart, and corrected them likewise. That changed their energies by −0.01 eV at +1. In that cell they and the perfect crystal were last relaxed with four k-points in place of one, which by itself changed their energies by up to 0.01 eV. The results include those changes, while the structures are the first cell's. Any other charge takes the change of the nearest one that was repeated. Counting from the valence-band top, the first cell alone gave (+1/0) shallow, about 0.034 eV from the conduction-band bottom by a hydrogen-like model.", "The level (+1/0) is shallow: no deeper state of its electron was found by a search that began in PBEsol, and a hydrogen-like model with a calculated band mass of 0.28 free-electron masses binds it by roughly 0.034 eV.", "At a charge of +1, it has 4 Al at 2.68 to 2.71 Å, where As had 4 Al at 2.46 to 2.49 Å.", "These energies put the crystal 20 meV per atom above its competing phases of other formulas, which is within the functional's error, so it is taken as level with them, which narrows the chemical potentials' range or fixes them.", "With the Fermi level less than 0.77 eV above the valence-band top its energy is below zero, so it would form until it had pushed the Fermi level back.", "The chemical potentials rest on energies at 0 K in r²SCAN, by our DFT code, of the elements, the host and any competing phases, each relaxed within its symmetry and searched for lower magnetic states in small cells. Those phases were picked from lists of known and predicted crystals by earlier calculations and learned potentials' estimates, so one may have been missed. Unmeasured cells that seem to be only the host with a little of the guest weren't counted.", "The formation energy depends only on the difference between the two chemical potentials, and other pairs may give the same.", "The potentials depend on a compound of which our lists have no measured structure. If it isn't really so stable, the defect would usually cost less."], "on HSE06": ["Our DFT code then relaxed the perfect cell and two of the defect's structures in HSE06, on the same lattice. The perfect cell's atoms moved by up to 0.01 Å, which gained 0.00 eV, and the defect's structures were given the same moves beforehand. The valence-band top and the gap of 1.66 eV are HSE06's by our DFT code for the crystal's own cell, whose atoms were relaxed likewise, but on a k-mesh and with its symmetry kept. That widened the gap by 0.01 eV.", "At each structure's end our DFT code searched for a lower electronic state, with the net spin free. The atoms were held in that search, so it can miss a state that is lower only once they have moved. For the states that count it found none more than 0.03 eV lower.", "With r²SCAN, VASP also relaxed the states that are stable or nearly so in a larger supercell, of 128 atoms whose images lie 16.2 Å apart, and corrected them likewise. That changed their energies by −0.01 eV at +1. In that cell they and the perfect crystal were last relaxed with four k-points in place of one, which by itself changed their energies by up to 0.01 eV. HSE06 wasn't run in that cell, and its energies at those charges are given the same changes. Any other charge takes the change of the nearest one that was repeated.", "As the Fermi level rises through the gap, the defect's charge goes from +1 to 0. (+1/0) is shallow: no deeper state of its electron was found, and a hydrogen-like model with a calculated band mass of 0.28 free-electron masses binds it by roughly 0.034 eV. No negative state was found to be stable in the gap.", "Counting from the valence-band top, the study from r²SCAN's energies, in HSE06's gap of 1.65 eV on r²SCAN's structure, has (+1/0) shallow, about 0.034 eV from the conduction-band bottom by a hydrogen-like model.", "At a charge of +1, it has 4 Al at 2.68 to 2.71 Å, where As had 4 Al at 2.46 to 2.49 Å.", "In HSE06 some of the charge is in a band at a charge of 0, so that state is left out.", "The defect's own relaxation in HSE06 gained 0.01 eV at +1.", "These further numbers aren't settled. A state at a charge of 0 isn't counted, since some of the charge is in a band. If it is counted, then by HSE06's own states, at +1 and 0, (+1/0) lies 0.16 eV inside the conduction band. The energy of so spread an electron depends on the cell. At its one k-point, the perfect crystal's lowest empty level lies 0.49 eV above the conduction-band bottom, and the electron gains up to 0.09 eV by exchange with itself.", "A shallow level's depth isn't the hybrid's own, since the model takes the mass and permittivity that the study in r²SCAN used."], "on DD-RSH-CAM": ["Our DFT code then relaxed the perfect cell and two of the defect's structures in DD-RSH-CAM, on the same lattice. The perfect cell's atoms moved by up to 0.01 Å, which gained 0.00 eV, and the defect's structures were given the same moves beforehand. The valence-band top and the gap of 1.78 eV are DD-RSH-CAM's by our DFT code for the crystal's own cell, whose atoms were relaxed likewise, but on a k-mesh and with its symmetry kept. That hardly changed the gap. DD-RSH-CAM's share of exact exchange falls from 100% at short range to 12% at long range, which is the inverse of the crystal's electronic permittivity, and is half way between at 0.4 Å.", "At each structure's end our DFT code searched for a lower electronic state, with the net spin free. The atoms were held in that search, so it can miss a state that is lower only once they have moved. For the states that count it found none more than 0.03 eV lower.", "With r²SCAN, VASP also relaxed the states that are stable or nearly so in a larger supercell, of 128 atoms whose images lie 16.2 Å apart, and corrected them likewise. That changed their energies by −0.01 eV at +1. In that cell they and the perfect crystal were last relaxed with four k-points in place of one, which by itself changed their energies by up to 0.01 eV. DD-RSH-CAM wasn't run in that cell, and its energies at those charges are given the same changes. Any other charge takes the change of the nearest one that was repeated.", "As the Fermi level rises through the gap, the defect's charge goes from +1 to 0. (+1/0) is shallow: no deeper state of its electron was found, and a hydrogen-like model with a calculated band mass of 0.28 free-electron masses binds it by roughly 0.034 eV. No negative state was found to be stable in the gap.", "Counting from the valence-band top, the study from r²SCAN's energies, in HSE06's gap of 1.7 eV, has (+1/0) shallow, about 0.034 eV from the conduction-band bottom by a hydrogen-like model.", "At a charge of +1, it has 4 Al at 2.67 to 2.70 Å, where As had 4 Al at 2.46 to 2.49 Å.", "In DD-RSH-CAM some of the charge is in a band at a charge of 0, so that state is left out.", "The defect's own relaxation in DD-RSH-CAM gained 0.00 eV at +1.", "These further numbers aren't settled. A state at a charge of 0 isn't counted, since some of the charge is in a band. If it is counted, then by DD-RSH-CAM's own states, at +1 and 0, (+1/0) lies 0.06 eV inside the conduction band. The energy of so spread an electron depends on the cell. At its one k-point, the perfect crystal's lowest empty level lies 0.48 eV above the conduction-band bottom, and the electron gains up to 0.19 eV by exchange with itself.", "A shallow level's depth isn't the hybrid's own, since the model takes the mass and permittivity that the study in r²SCAN used."]}, "run_times": ["HSE06 single point, with a search for lower states, in our DFT code (64 atoms): 121 s on 8 vCPUs (AMD EPYC).", "HSE06 relaxation, with a search for lower states, in our DFT code, 3 runs (64 atoms): 130 to 488 s each on 8 vCPUs (AMD EPYC, Intel Xeon).", "HSE06 band edges of the host in our DFT code (16 atoms): 17 s on 16 vCPUs (AMD EPYC).", "HSE06 relaxation of the host's own cell in our DFT code (16 atoms): 30 s on 8 vCPUs (AMD EPYC).", "HSE06 band edges of the host in our DFT code (16 atoms): 30 s on 8 vCPUs (AMD EPYC).", "DD-RSH-CAM single point, with a search for lower states, in our DFT code (64 atoms): 166 s on 8 vCPUs (AMD EPYC).", "DD-RSH-CAM relaxation, with a search for lower states, in our DFT code, 3 runs (64 atoms): 114 to 1,103 s each on 8 vCPUs (AMD EPYC, Intel Xeon).", "DD-RSH-CAM band edges of the host in our DFT code (16 atoms): 21 s on 16 vCPUs (AMD EPYC).", "DD-RSH-CAM relaxation of the host's own cell in our DFT code (16 atoms): 45 s on 8 vCPUs (AMD EPYC).", "HSE06 single point of a reference in our DFT code, 2 runs (2 to 3 atoms): 22 to 28 s each on 8 vCPUs (AMD EPYC).", "r²SCAN single point, with a search for lower states, in our DFT code, 2 runs (64 atoms): 60 to 70 s each on 8 vCPUs (Intel Xeon).", "r²SCAN single point of a reference in our DFT code, 2 runs (2 to 3 atoms): 5 to 6 s each on 8 vCPUs (AMD EPYC)."]}